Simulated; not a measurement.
{"material": "amorphous SiO₂/largely crystalline HfO₂ with an oxide layer of Tc", "family": "dipole layers between amorphous silica and largely crystalline hafnia", "design": {"dopant": "Tc", "codopant": null, "share": 50}, "added_cations_1e14_per_cm2": {"Tc": 7.26}, "method": "Learned potentials made this structure. NEP89 quenched the two films, and PET-MAD relaxed them, and then, with every mass set to 25 u, melted the middle of the stack at 5000 K, held it at 3200 K for 4.5 ps, cooled it to 1400 K in 9 ps and then to 100 K, and relaxed it. r²SCAN at 500 eV (PAW, Γ point, dipole correction) then relaxed it for up to 12 steps, towards 0.12 eV/Å. Atoms tagged 0 stayed where the potentials put them, and those tagged 2 moved as one body. The undoped stacks' and crystalline oxides' values were calculated beforehand in the DFT code, with the same PAW files. A threshold shift is the vacuum step of a blank, which is the same stack with a layer of HfO₂, less this stack's. In trials with Tc alone, no chain of bonds joined the silica to the hafnia in 8 of 11 cells. The shift of such a cell is that of two separate faces with the oxide between them, and not of a bonded gate stack.", "check_against_measurements": "This method missed its check: for six elements, differences between mean shifts were 0.32 V off, where 0.25 was allowed and predicting no change gives 0.44. That supports a large change's direction, and not its size. The other quantities are unchecked. No measured shift was compared for Tc.", "limits": "There is no silicon channel, gate metal or fixed charge, and the layer was put at the interface by hand. The potentials have no explicit long-range electrostatics. PET-MAD's energies favour large dipoles more than r²SCAN's do, so it probably exaggerates differences between layers. The slab's free faces can set its gap. The melt's height is fixed by an assumed volume for each oxide, which the added thickness mostly repeats.", "note": "This is one small glass. Its step scatters from glass to glass by 0.6 to 1.2 V, depending on the layer, so only the mean of many is a prediction. A state's shares are as the DFT code divides it among the atoms, and another division would give other shares.", "zero_of_the_shifts": "The blank only adds HfO₂ to HfO₂, which should shift nothing, yet its vacuum step lies 0.26 ± 0.05 V from that of the stack with no layer, for an unknown cause. So the zero of these shifts is unsure by about that much, and those from the blank were mostly more negative than the measured ones.", "r2SCAN": {"vacuum_step_hafnia_less_silica_eV": -0.04, "slab_gap_eV": 0.575, "highest_filled_state_shares": {"O": 0.96, "Si": 0.0, "Hf": 0.04, "Tc": 0.0}, "lowest_empty_state_shares": {"O": 0.47, "Si": 0.0, "Hf": 0.03, "Tc": 0.5}, "threshold_shift_V": -1.545, "largest_force_left_eV_per_angstrom": 0.222, "dopants": {"Tc": {"effective_coordination_number": 3.91, "oxygen_bond_angstrom": 1.716, "share_of_its_oxygens_on_Si": 0.0, "share_of_its_oxygens_on_Hf": 0.56}}, "Si_O_Si_bridges": 48, "oxygens_on_one_Si": 0, "O_O_bonds": 0}, "structure_from_the_learned_potentials": {"cell_angstrom": [10.5, 10.5, 32.0], "elements": "O O Si O O O O Si O O O Si O O O Si O Si Si O O O O O O O Si O Si Si O O O Si O O Si O Si O Si O O O O Si O O Si O Si O O O O Si O O Si O O Si Si O O Si Si O Si Si O O O Hf O Hf O Hf Hf Hf Hf Hf O O O O O Hf O O O O O O O Hf O Hf O Hf O Hf O O Hf O Hf O Hf O O O Hf O O O O Hf O O O O O Hf O Hf Hf O O O Hf O Hf O O O O Hf O Hf O O O O O O Tc O O Tc Tc O O O O O O Tc O O O Tc O O O O Tc O O O O O O O O O O O Tc Tc", "tags": "011101100111100111110100110110010101000001100110000011000111101100001101111222121222221211121211222122211122121111222122121211211211111122222121111111111111111111111111111111111111", "positions_angstrom": [[8.967, 6.445, 8.052], [9.975, 10.321, 12.502], [1.332, 3.395, 11.804], [5.04, 6.767, 9.616], [9.405, 0.626, 7.938], [8.638, 6.2, 12.321], [9.186, 4.859, 10.138], [9.169, 3.607, 6.183], [5.308, 5.463, 5.224], [5.532, 3.056, 12.741], [7.888, 8.851, 12.448], [7.662, 7.394, 11.774], [3.75, 7.919, 11.584], [7.286, 8.563, 7.816], [1.901, 3.538, 7.465], [0.772, 0.348, 11.694], [8.419, 10.493, 10.396], [2.022, 4.341, 8.861], [9.635, 10.328, 9.316], [2.902, 9.47, 9.589], [4.008, 9.13, 7.305], [3.603, 4.724, 8.993], [6.119, 5.39, 7.657], [0.86, 5.498, 8.725], [4.581, 0.009, 11.295], [7.569, 1.056, 12.682], [3.455, 10.267, 8.3], [8.019, 3.586, 12.071], [3.347, 9.432, 11.15], [6.698, 5.622, 6.105], [3.082, 10.198, 5.143], [0.47, 0.305, 10.089], [2.336, 0.606, 7.476], [8.421, 10.326, 12.026], [7.866, 4.524, 5.758], [0.961, 1.873, 12.133], [9.377, 0.523, 6.311], [7.292, 7.122, 5.749], [1.704, 3.716, 5.862], [3.676, 7.601, 5.009], [1.979, 0.696, 5.881], [2.075, 9.94, 12.019], [6.136, 7.003, 12.074], [3.804, 6.419, 7.189], [4.608, 0.813, 8.823], [4.19, 3.647, 11.969], [6.416, 1.895, 10.57], [8.884, 2.026, 5.859], [8.414, 7.812, 8.726], [9.402, 3.874, 7.768], [4.685, 5.792, 8.38], [0.396, 0.261, 5.734], [1.554, 3.554, 10.196], [2.702, 3.687, 12.629], [2.661, 4.949, 5.299], [9.754, 5.168, 8.673], [0.123, 4.007, 5.501], [0.094, 4.348, 12.286], [6.9, 2.416, 12.052], [4.4, 5.207, 11.604], [7.812, 7.501, 10.176], [7.172, 8.71, 6.182], [9.111, 4.745, 11.739], [3.992, 2.578, 10.741], [8.358, 9.813, 5.813], [4.127, 9.036, 5.688], [3.829, 6.07, 5.606], [2.122, 2.226, 5.306], [4.799, 6.72, 11.228], [4.918, 1.308, 10.336], [5.762, 9.239, 5.516], [9.717, 8.761, 8.908], [1.973, 6.024, 16.935], [1.944, 1.871, 19.523], [7.287, 1.784, 23.177], [3.876, 9.362, 25.456], [0.375, 5.48, 26.936], [2.123, 1.525, 26.559], [8.704, 7.168, 17.996], [7.372, 4.118, 25.466], [9.184, 1.45, 19.858], [2.125, 6.777, 26.564], [9.114, 5.528, 24.984], [7.376, 7.926, 26.991], [9.112, 0.277, 24.973], [0.374, 7.923, 26.987], [7.86, 5.611, 20.673], [0.374, 4.114, 25.461], [8.008, 4.276, 23.22], [0.509, 8.789, 23.144], [2.875, 6.561, 22.527], [5.627, 8.247, 25.175], [4.684, 5.322, 17.495], [2.123, 5.527, 24.981], [6.542, 2.581, 17.995], [5.2, 8.614, 18.742], [7.372, 2.673, 26.989], [7.374, 9.364, 25.456], [9.121, 3.001, 25.172], [9.344, 2.383, 23.049], [9.123, 8.247, 25.172], [0.373, 9.363, 25.458], [7.368, 0.231, 26.93], [0.352, 3.782, 23.348], [1.113, 7.155, 22.037], [0.582, 1.36, 23.279], [9.12, 1.527, 26.558], [5.622, 3.001, 25.175], [4.421, 5.441, 22.188], [5.625, 5.53, 24.983], [1.582, 7.046, 14.352], [4.314, 2.097, 16.611], [1.509, 9.106, 18.835], [9.289, 0.606, 21.71], [3.876, 0.228, 26.929], [2.126, 2.998, 25.17], [0.374, 2.671, 26.982], [0.674, 10.355, 21.908], [5.621, 0.278, 24.971], [3.874, 7.922, 26.987], [4.819, 10.0, 20.301], [2.124, 8.248, 25.172], [10.134, 5.775, 21.857], [5.626, 6.777, 26.569], [2.589, 0.221, 18.519], [2.951, 5.694, 18.916], [5.622, 1.524, 26.559], [6.924, 7.746, 18.865], [7.308, 6.009, 16.596], [0.366, 0.23, 26.929], [10.393, 4.602, 20.196], [3.317, 7.763, 18.74], [2.011, 2.795, 22.765], [2.255, 1.143, 21.426], [10.136, 8.403, 18.501], [2.706, 3.944, 15.309], [7.371, 5.481, 26.946], [9.123, 6.778, 26.568], [3.871, 2.67, 26.989], [3.874, 4.114, 25.463], [2.121, 0.275, 24.976], [0.111, 4.106, 16.132], [3.874, 5.48, 26.938], [6.257, 6.176, 22.684], [4.989, 7.634, 21.117], [4.79, 1.122, 22.306], [5.018, 9.199, 21.87], [3.683, 3.886, 23.227], [1.549, 8.719, 20.81], [5.612, 6.235, 16.348], [5.135, 1.662, 17.998], [0.054, 2.706, 19.059], [9.941, 10.489, 15.724], [9.495, 5.525, 18.689], [9.909, 6.969, 16.109], [4.193, 2.16, 19.387], [4.18, 5.16, 20.284], [7.975, 5.894, 22.34], [5.853, 3.614, 21.641], [6.963, 1.336, 20.419], [7.343, 0.784, 15.568], [1.62, 3.444, 16.48], [2.302, 3.752, 18.215], [6.557, 9.424, 22.531], [3.808, 9.242, 23.088], [1.629, 8.704, 16.607], [8.447, 10.405, 16.475], [9.173, 3.101, 21.131], [5.585, 10.426, 17.869], [8.519, 0.597, 18.115], [1.667, 3.55, 20.931], [1.468, 1.768, 16.41], [8.49, 7.464, 22.687], [5.19, 5.792, 14.794], [5.168, 7.901, 16.66], [7.96, 8.738, 16.537], [1.388, 6.11, 20.025], [0.4, 0.301, 19.787], [6.189, 1.966, 21.854], [1.117, 7.186, 15.948]]}, "structure_after_r2SCAN": {"cell_angstrom": [10.5, 10.5, 32.0], "elements": "O O Si O O O O Si O O O Si O O O Si O Si Si O O O O O O O Si O Si Si O O O Si O O Si O Si O Si O O O O Si O O Si O Si O O O O Si O O Si O O Si Si O O Si Si O Si Si O O O Hf O Hf O Hf Hf Hf Hf Hf O O O O O Hf O O O O O O O Hf O Hf O Hf O Hf O O Hf O Hf O Hf O O O Hf O O O O Hf O O O O O Hf O Hf Hf O O O Hf O Hf O O O O Hf O Hf O O O O O O Tc O O Tc Tc O O O O O O Tc O O O Tc O O O O Tc O O O O O O O O O O O Tc Tc", "tags": "011101100111100111110100110110010101000001100110000011000111101100001101111222121222221211121211222122211122121111222122121211211211111122222121111111111111111111111111111111111111", "positions_angstrom": [[8.967, 6.445, 8.052], [9.99, 10.343, 12.519], [1.36, 3.39, 11.818], [5.048, 6.768, 9.612], [9.405, 0.626, 7.938], [8.63, 6.159, 12.314], [9.187, 4.841, 10.132], [9.169, 3.607, 6.183], [5.308, 5.463, 5.224], [5.543, 3.028, 12.742], [7.932, 8.822, 12.459], [7.678, 7.374, 11.774], [3.75, 7.893, 11.58], [7.286, 8.563, 7.816], [1.901, 3.538, 7.465], [0.79, 0.34, 11.695], [8.433, 10.487, 10.414], [2.022, 4.342, 8.863], [9.638, 10.332, 9.319], [2.905, 9.46, 9.584], [4.008, 9.13, 7.305], [3.602, 4.726, 8.991], [6.119, 5.39, 7.657], [0.86, 5.498, 8.725], [4.582, -0.021, 11.292], [7.557, 1.02, 12.704], [3.455, 10.267, 8.3], [8.036, 3.537, 12.047], [3.348, 9.405, 11.144], [6.698, 5.622, 6.105], [3.082, 10.198, 5.143], [0.472, 0.309, 10.094], [2.336, 0.606, 7.476], [8.439, 10.307, 12.043], [7.866, 4.524, 5.758], [1.038, 1.854, 12.139], [9.377, 0.523, 6.311], [7.292, 7.122, 5.749], [1.704, 3.716, 5.862], [3.676, 7.601, 5.009], [1.979, 0.696, 5.881], [2.071, 9.897, 12.015], [6.144, 7.007, 12.076], [3.804, 6.419, 7.189], [4.608, 0.813, 8.823], [4.207, 3.631, 11.97], [6.418, 1.861, 10.577], [8.884, 2.026, 5.859], [8.414, 7.812, 8.726], [9.402, 3.874, 7.768], [4.685, 5.792, 8.38], [0.396, 0.261, 5.734], [1.578, 3.561, 10.21], [2.728, 3.709, 12.648], [2.661, 4.949, 5.299], [9.754, 5.168, 8.673], [0.123, 4.007, 5.501], [0.093, 4.312, 12.282], [6.907, 2.381, 12.055], [4.445, 5.184, 11.586], [7.82, 7.495, 10.178], [7.172, 8.71, 6.182], [9.116, 4.712, 11.729], [3.994, 2.552, 10.755], [8.358, 9.813, 5.813], [4.127, 9.036, 5.688], [3.829, 6.07, 5.606], [2.122, 2.226, 5.306], [4.815, 6.708, 11.223], [4.918, 1.283, 10.342], [5.762, 9.239, 5.516], [9.714, 8.765, 8.911], [0.724, 6.055, 16.838], [0.73, 1.876, 19.546], [6.092, 1.76, 23.15], [2.709, 9.31, 25.461], [-0.793, 5.429, 26.941], [0.956, 1.474, 26.564], [7.475, 7.207, 18.055], [6.204, 4.066, 25.471], [7.98, 1.461, 19.865], [0.957, 6.726, 26.569], [7.947, 5.476, 24.989], [6.209, 7.874, 26.996], [7.945, 0.226, 24.978], [-0.793, 7.872, 26.992], [6.609, 5.621, 20.701], [-0.794, 4.063, 25.466], [6.799, 4.258, 23.216], [-0.675, 8.761, 23.136], [1.679, 6.534, 22.503], [4.46, 8.196, 25.18], [3.436, 5.36, 17.374], [0.956, 5.475, 24.986], [5.219, 2.657, 17.869], [3.938, 8.682, 18.719], [6.204, 2.621, 26.994], [6.206, 9.312, 25.461], [7.953, 2.95, 25.177], [8.163, 2.346, 23.081], [7.956, 8.196, 25.177], [-0.795, 9.311, 25.462], [6.201, 0.179, 26.935], [-0.833, 3.736, 23.341], [-0.083, 7.137, 22.039], [-0.614, 1.31, 23.29], [7.952, 1.475, 26.563], [4.455, 2.949, 25.18], [3.211, 5.399, 22.152], [4.458, 5.478, 24.987], [0.241, 7.205, 14.315], [2.94, 2.077, 16.574], [0.292, 9.141, 18.852], [8.085, 0.58, 21.696], [2.708, 0.176, 26.934], [0.958, 2.946, 25.174], [-0.793, 2.619, 26.986], [-0.532, 10.335, 21.914], [4.454, 0.226, 24.976], [2.707, 7.871, 26.991], [3.655, 10.007, 20.319], [0.957, 8.196, 25.177], [8.911, 5.787, 21.853], [4.458, 6.725, 26.574], [1.447, 0.202, 18.574], [1.734, 5.714, 18.876], [4.454, 1.472, 26.564], [5.648, 7.82, 18.854], [6.074, 6.072, 16.627], [-0.802, 0.179, 26.934], [9.194, 4.598, 20.23], [2.089, 7.776, 18.703], [0.825, 2.746, 22.794], [1.062, 1.118, 21.424], [8.895, 8.44, 18.535], [1.12, 3.73, 15.218], [6.203, 5.429, 26.951], [7.955, 6.726, 26.573], [2.703, 2.618, 26.993], [2.707, 4.063, 25.468], [0.954, 0.224, 24.981], [-1.321, 4.068, 16.327], [2.706, 5.428, 26.943], [5.023, 6.182, 22.725], [3.785, 7.598, 21.116], [3.626, 1.143, 22.273], [3.845, 9.152, 21.867], [2.5, 3.848, 23.198], [0.348, 8.701, 20.803], [4.4, 6.316, 16.302], [3.837, 1.712, 17.936], [-1.16, 2.728, 19.07], [8.63, 10.527, 15.586], [8.275, 5.582, 18.749], [8.65, 7.032, 16.147], [2.955, 2.214, 19.362], [2.981, 5.187, 20.224], [6.736, 5.889, 22.371], [4.651, 3.636, 21.622], [5.778, 1.379, 20.373], [6.027, 0.819, 15.512], [0.193, 3.366, 16.562], [1.053, 3.799, 18.175], [5.365, 9.376, 22.556], [2.632, 9.24, 23.068], [0.36, 8.762, 16.624], [7.168, 10.479, 16.413], [7.972, 3.082, 21.15], [4.354, 10.492, 17.852], [7.335, 0.716, 18.024], [0.466, 3.528, 20.945], [0.025, 1.692, 16.677], [7.263, 7.445, 22.746], [4.071, 5.912, 14.716], [3.922, 7.962, 16.626], [6.709, 8.818, 16.578], [0.195, 6.086, 20.008], [-0.791, 0.315, 19.773], [5.015, 1.992, 21.824], [-0.149, 7.263, 15.934]]}, "run_times": ["melt and quench of 2 cells with the learned potential PET-MAD, 64 runs (180 atoms): 2,883 to 8,793 s each on 4 vCPUs (AMD EPYC, Intel Xeon).", "r²SCAN relaxation, 114 runs (180 atoms): 167 to 1,161 s each on 16 vCPUs (AMD EPYC, Intel Xeon).", "HSE06 single point, 4 runs (180 atoms): 916 to 1,909 s each on 16 vCPUs (AMD EPYC, Intel Xeon).", "r²SCAN relaxation (180 atoms): 895 s on 16 vCPUs (AMD EPYC)."]}